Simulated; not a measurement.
{"material": "amorphous SiO₂/largely crystalline HfO₂ with an oxide layer of Ho, at 3.6×10¹⁴ cations/cm²", "family": "thinner and thicker dipole layers between amorphous silica and largely crystalline hafnia", "design": {"dopant": "Ho", "codopant": null, "share": 50, "cations": 4}, "added_cations_1e14_per_cm2": {"Ho": 3.63}, "method": "Learned potentials made this structure. NEP89 quenched the two films, and PET-MAD relaxed them, and then, with every mass set to 25 u, melted the middle of the stack at 5000 K, held it at 3200 K for 4.5 ps, cooled it to 1400 K in 9 ps and then to 100 K, and relaxed it. r²SCAN in our DFT code at 500 eV (PAW, Γ point, dipole correction) then relaxed it for up to 12 steps, towards 0.12 eV/Å. Atoms tagged 0 stayed where the potentials put them, and those tagged 2 moved as one body. The undoped stacks' and crystalline oxides' values were calculated beforehand in our DFT code, with the same PAW files. A threshold shift is the vacuum step of a blank, which is the same stack with a layer of HfO₂, less this stack's. The learned potential is poor for open 4f shells, so it melted Y in place of Ho, and only the DFT relaxation tells the two apart. There Ho is trivalent, with its 4f electrons held in the core, so their levels are left out of the gap. The blank's layer has as many cations as this one. What HSE06 adds to the blank is taken from a blank with eight. No cell was tested for whether bonds still join the silica to the hafnia.", "check_against_measurements": "At this dose the method failed its check. With La, Al and Y, mean shifts from the blank were 0.165 V off, where predicting no shift gives 0.166, though the three came out in the measured order. From the stack with no layer, which wasn't the check's zero, they were 0.05 V off. The measured values were interpolated or scaled from other doses, and the other elements and quantities are unchecked at this one. No measured shift was compared for Ho.", "limits": "There is no silicon channel, gate metal or fixed charge, and the layer was put at the interface by hand. The potentials have no explicit long-range electrostatics. PET-MAD's energies favour large dipoles more than r²SCAN's do, so it probably exaggerates differences between layers. The slab's free faces can set its gap. The melt's height is fixed by an assumed volume for each oxide, which the added thickness mostly repeats.", "note": "This is one small glass. Its step scatters from glass to glass by 0.6 to 1.2 V, depending on the layer, so only the mean of many is a prediction. A state's shares are as our DFT code divides it among the atoms, and another division would give other shares.", "caution": "Some of these results are doubtful; see the notes after them.", "zero_of_the_shifts": "The blank only adds HfO₂ to HfO₂, which should shift nothing, yet its vacuum step lies 0.21 ± 0.05 V from that of the stack with no layer, for an unknown cause. So the zero of these shifts is unsure by about that much, and those from the blank were mostly more negative than the measured ones. This layer's mean shift is negative from the blank and positive from the stack with no layer, so the calculation doesn't show which way it moves a threshold.", "threshold_shift_of_all_cells_V": {"mean": -0.063, "standard_error": 0.062, "cells": 128, "mean_from_the_stack_with_no_layer": 0.15}, "r2SCAN": {"vacuum_step_hafnia_less_silica_eV": -0.97, "slab_gap_eV": 4.313, "highest_filled_state_shares": {"Si": 0.03, "O": 0.95, "Hf": 0.0, "Ho": 0.02}, "lowest_empty_state_shares": {"Si": 0.01, "O": 0.45, "Hf": 0.53, "Ho": 0.02}, "threshold_shift_V": 0.471, "largest_force_left_eV_per_angstrom": 0.049, "dopants": {"Ho": {"effective_coordination_number": 5.02, "oxygen_bond_angstrom": 2.232, "share_of_its_oxygens_on_Si": 0.35, "share_of_its_oxygens_on_Hf": 0.8}}, "Si_O_Si_bridges": 41, "oxygens_on_one_Si": 14, "O_O_bonds": 0}, "structure_from_the_learned_potentials": {"cell_angstrom": [10.5, 10.5, 29.0], "elements": "Si O O Si Si Si Si O O Si Si O Si O O O O O O Si O O Si O O O O Si O Si O Si O O O O O O Si O O O Si O Si O Si Si O Si O Si Si O O Si O O O O O O O Si O Si O O O O O O O O O O Hf O O O O O O Hf Hf O Hf Hf Hf Hf O Hf O O Hf Hf Hf O O O O O O Hf Hf O O O O O O O Hf O O Hf O O O O O Hf O Hf O O O O O O O Hf O Hf O Hf Hf O O O Hf O Hf Hf O Ho O O Ho O O Ho Ho O", "tags": "1110011111001010100011011001101010001010101110000111001010011011011101011112112112111111121112112111212211211121221112212111221212211211211122111111111111", "positions_angstrom": [[0.798, 2.134, 13.917], [4.481, 4.418, 10.605], [6.541, 8.043, 12.044], [3.596, 3.694, 6.728], [5.059, 10.08, 8.548], [9.785, 4.739, 14.55], [2.378, 6.392, 12.393], [7.982, 10.018, 14.527], [7.908, 0.225, 11.551], [1.323, 9.201, 12.416], [6.963, 6.134, 8.315], [6.933, 4.547, 8.606], [9.19, 9.894, 11.057], [4.485, 0.013, 5.337], [6.67, 3.746, 16.807], [4.47, 0.942, 7.852], [1.621, 2.277, 12.51], [0.477, 1.61, 7.995], [4.698, 9.013, 7.4], [1.615, 8.083, 7.187], [4.432, 3.509, 13.112], [10.405, 5.881, 9.427], [4.222, 6.594, 6.681], [10.064, 4.049, 11.26], [7.614, 3.593, 10.989], [10.227, 4.294, 7.337], [6.672, 10.283, 8.714], [7.622, 7.357, 10.983], [3.99, 0.759, 12.985], [5.058, 1.201, 6.334], [1.82, 7.787, 11.803], [3.952, 9.093, 5.936], [10.019, 0.066, 9.834], [4.401, 7.62, 5.4], [2.312, 8.982, 5.978], [0.42, 6.954, 7.114], [4.012, 6.206, 12.288], [8.428, 6.353, 7.613], [4.287, 3.085, 9.727], [5.656, 6.439, 7.423], [10.252, 9.487, 12.253], [4.059, 3.789, 8.275], [2.79, 1.315, 11.903], [3.354, 2.013, 10.548], [7.131, 3.205, 9.494], [4.502, 2.638, 5.884], [7.608, 0.792, 7.815], [0.862, 3.185, 7.812], [8.03, 2.126, 8.687], [8.617, 0.955, 14.787], [1.808, 1.186, 14.755], [0.673, 4.759, 10.333], [9.959, 5.845, 7.853], [2.048, 3.235, 6.712], [8.498, 6.13, 11.547], [10.395, 0.1, 8.249], [6.765, 6.938, 9.686], [1.39, 3.783, 9.239], [3.802, 5.15, 6.079], [4.634, 9.811, 10.063], [2.096, 10.374, 11.616], [8.996, 0.065, 7.386], [10.173, 6.294, 14.463], [4.819, 4.7, 12.134], [0.916, 9.347, 7.988], [8.618, 4.545, 11.824], [5.75, 2.373, 9.742], [6.244, 5.341, 12.514], [6.688, 1.162, 6.499], [1.768, 5.285, 11.399], [2.917, 7.122, 7.596], [8.66, 8.466, 10.489], [3.883, 2.658, 19.37], [1.2, 2.288, 17.132], [9.508, 9.857, 18.685], [6.736, 0.369, 23.663], [7.137, 5.67, 16.236], [9.812, 1.453, 13.787], [8.666, 6.146, 22.022], [1.322, 5.58, 16.537], [2.351, 10.399, 17.043], [9.93, 4.105, 21.281], [3.671, 3.435, 16.505], [0.326, 0.32, 17.454], [1.177, 7.342, 15.322], [6.204, 6.185, 20.73], [3.138, 1.882, 17.566], [5.223, 7.022, 19.184], [0.174, 2.474, 20.273], [5.264, 5.946, 22.532], [9.138, 7.679, 19.976], [5.538, 2.464, 20.717], [4.422, 1.016, 16.029], [3.576, 9.537, 22.49], [5.891, 10.284, 18.941], [10.343, 6.018, 20.697], [7.602, 7.724, 21.316], [3.777, 5.526, 18.914], [9.34, 1.066, 16.304], [6.353, 1.925, 18.91], [6.648, 4.947, 23.506], [5.296, 5.409, 15.077], [0.368, 7.646, 21.786], [5.496, 9.988, 22.472], [2.857, 8.868, 18.307], [6.569, 8.554, 19.763], [7.41, 2.812, 21.573], [3.615, 7.915, 20.117], [7.191, 7.081, 14.748], [3.815, 0.081, 19.436], [1.988, 2.609, 21.407], [1.088, 8.367, 19.111], [2.74, 0.68, 21.235], [6.062, 8.016, 22.642], [4.927, 8.782, 17.862], [9.724, 7.801, 18.021], [2.788, 7.718, 16.624], [6.381, 0.401, 20.855], [4.622, 4.232, 21.509], [7.385, 1.99, 15.128], [3.51, 6.677, 23.034], [2.939, 4.286, 20.298], [7.023, 0.123, 17.34], [3.348, 10.354, 14.79], [8.545, 9.403, 21.934], [9.889, 0.937, 21.378], [5.715, 6.306, 17.432], [8.901, 2.533, 23.612], [8.043, 7.376, 17.11], [1.837, 5.772, 21.0], [4.456, 1.423, 22.059], [0.249, 4.166, 17.442], [9.362, 2.707, 18.51], [8.178, 1.061, 22.493], [4.892, 8.85, 14.39], [10.218, 9.443, 20.654], [8.302, 4.188, 22.707], [10.07, 5.795, 18.62], [1.285, 3.848, 19.16], [9.104, 4.57, 16.068], [2.46, 7.804, 21.79], [1.455, 9.736, 21.538], [7.703, 2.123, 17.367], [5.627, 6.954, 13.6], [0.164, 8.79, 16.492], [3.644, 5.582, 16.66], [0.509, 3.637, 14.538], [2.293, 6.314, 13.998], [6.756, 8.98, 15.906], [8.669, 4.311, 13.442], [1.768, 9.058, 14.024], [5.876, 10.184, 11.734], [5.304, 2.999, 15.032], [1.173, 0.845, 19.373]]}, "structure_after_r2SCAN": {"cell_angstrom": [10.5, 10.5, 29.0], "elements": "Si O O Si Si Si Si O O Si Si O Si O O O O O O Si O O Si O O O O Si O Si O Si O O O O O O Si O O O Si O Si O Si Si O Si O Si Si O O Si O O O O O O O Si O Si O O O O O O O O O O Hf O O O O O O Hf Hf O Hf Hf Hf Hf O Hf O O Hf Hf Hf O O O O O O Hf Hf O O O O O O O Hf O O Hf O O O O O Hf O Hf O O O O O O O Hf O Hf O Hf Hf O O O Hf O Hf Hf O Ho O O Ho O O Ho Ho O", "tags": "1110011111001010100011011001101010001010101110000111001010011011011101011112112112111111121112112111212211211121221112212111221212211211211122111111111111", "positions_angstrom": [[0.746, 2.462, 13.742], [4.571, 4.566, 10.509], [6.552, 8.257, 11.91], [3.596, 3.694, 6.728], [5.059, 10.08, 8.548], [9.806, 5.102, 14.38], [2.398, 6.646, 12.241], [7.962, 10.402, 14.372], [7.859, 0.374, 11.457], [1.284, 9.431, 12.265], [6.963, 6.134, 8.315], [6.933, 4.547, 8.606], [9.142, 10.028, 11.011], [4.485, 0.013, 5.337], [6.716, 4.181, 16.599], [4.47, 0.942, 7.852], [1.606, 2.563, 12.364], [0.477, 1.61, 7.995], [4.698, 9.013, 7.4], [1.615, 8.083, 7.187], [4.374, 3.837, 13.039], [10.42, 5.91, 9.41], [4.222, 6.594, 6.681], [10.101, 4.182, 11.294], [7.663, 3.688, 10.974], [10.227, 4.294, 7.337], [6.672, 10.283, 8.714], [7.616, 7.507, 10.885], [3.894, 1.017, 12.888], [5.058, 1.201, 6.334], [1.783, 8.017, 11.645], [3.952, 9.093, 5.936], [10.034, 0.162, 9.824], [4.401, 7.62, 5.4], [2.312, 8.982, 5.978], [0.42, 6.954, 7.114], [4.024, 6.483, 12.06], [8.428, 6.353, 7.613], [4.349, 3.184, 9.724], [5.656, 6.439, 7.423], [10.195, 9.646, 12.223], [4.059, 3.789, 8.275], [2.725, 1.531, 11.798], [3.344, 2.165, 10.462], [7.164, 3.222, 9.506], [4.502, 2.638, 5.884], [7.608, 0.792, 7.815], [0.862, 3.185, 7.812], [8.03, 2.126, 8.687], [8.572, 1.355, 14.584], [1.676, 1.465, 14.624], [0.714, 4.817, 10.315], [9.959, 5.845, 7.853], [2.048, 3.235, 6.712], [8.514, 6.282, 11.418], [10.395, 0.1, 8.249], [6.746, 7.013, 9.631], [1.39, 3.783, 9.239], [3.802, 5.15, 6.079], [4.62, 9.861, 10.069], [1.996, 10.627, 11.466], [8.996, 0.065, 7.386], [10.245, 6.638, 14.207], [4.826, 4.972, 12.021], [0.916, 9.347, 7.988], [8.632, 4.716, 11.756], [5.78, 2.412, 9.815], [6.238, 5.613, 12.427], [6.688, 1.162, 6.499], [1.797, 5.46, 11.333], [2.917, 7.122, 7.596], [8.661, 8.606, 10.393], [3.861, 3.15, 19.212], [1.23, 2.768, 16.93], [9.537, 10.375, 18.461], [6.722, 0.898, 23.439], [7.154, 6.105, 16.041], [9.743, 1.835, 13.55], [8.652, 6.675, 21.798], [1.385, 5.992, 16.337], [2.348, 10.84, 16.858], [9.916, 4.634, 21.057], [3.726, 3.876, 16.418], [0.35, 0.821, 17.214], [1.195, 7.718, 15.119], [6.194, 6.701, 20.508], [3.143, 2.312, 17.433], [5.226, 7.518, 18.96], [0.162, 2.996, 20.066], [5.249, 6.475, 22.308], [9.119, 8.206, 19.756], [5.523, 2.988, 20.495], [4.392, 1.442, 15.853], [3.562, 10.066, 22.266], [5.877, 10.778, 18.709], [10.326, 6.548, 20.477], [7.588, 8.253, 21.092], [3.758, 6.041, 18.702], [9.339, 1.519, 16.076], [6.336, 2.41, 18.673], [6.634, 5.476, 23.282], [5.296, 5.78, 14.933], [0.354, 8.176, 21.562], [5.482, 10.517, 22.248], [2.849, 9.301, 18.089], [6.546, 9.067, 19.55], [7.396, 3.341, 21.349], [3.622, 8.421, 19.906], [7.161, 7.479, 14.555], [3.8, 0.58, 19.172], [1.974, 3.138, 21.183], [1.082, 8.864, 18.906], [2.726, 1.21, 21.011], [6.047, 8.546, 22.418], [4.933, 9.25, 17.627], [9.7, 8.312, 17.802], [2.819, 8.172, 16.396], [6.367, 0.93, 20.631], [4.608, 4.762, 21.285], [7.338, 2.377, 14.927], [3.495, 7.206, 22.81], [2.92, 4.812, 20.101], [7.032, 0.554, 17.127], [3.295, 10.698, 14.697], [8.53, 9.932, 21.71], [9.874, 1.466, 21.154], [5.741, 6.739, 17.242], [8.886, 3.062, 23.388], [8.033, 7.862, 16.884], [1.822, 6.301, 20.776], [4.442, 1.952, 21.835], [0.268, 4.639, 17.249], [9.37, 3.171, 18.301], [8.164, 1.591, 22.269], [4.918, 9.232, 14.175], [10.204, 9.964, 20.446], [8.288, 4.718, 22.483], [10.075, 6.323, 18.39], [1.278, 4.367, 18.961], [9.149, 5.038, 15.91], [2.445, 8.334, 21.566], [1.44, 10.265, 21.314], [7.716, 2.556, 17.164], [5.57, 7.274, 13.453], [0.191, 9.205, 16.271], [3.675, 6.011, 16.474], [0.505, 3.976, 14.367], [2.407, 6.674, 13.862], [6.717, 9.378, 15.712], [8.625, 4.616, 13.384], [1.797, 9.36, 13.849], [5.834, 10.367, 11.714], [5.293, 3.394, 14.921], [1.212, 1.392, 19.15]]}, "notes_on_the_results": {"known_limit": "Where our DFT code holds a lanthanide's 4f shell in the core, it uses pslibrary's PAW files with an added f projector. That projector was set by agreement with VASP, so a repeat in VASP isn't wholly independent. "}, "run_times": ["melt and quench of 2 cells with the learned potential PET-MAD, 64 runs (154 atoms): 1,901 to 5,498 s each on 4 vCPUs (AMD EPYC, Intel Xeon).", "r²SCAN relaxation in our DFT code, 128 runs (154 atoms): 103 to 530 s each on 16 vCPUs (AMD EPYC, Intel Xeon).", "HSE06 single point in our DFT code, 4 runs (154 atoms): 610 to 1,066 s each on 16 vCPUs (AMD EPYC, Intel Xeon)."]}